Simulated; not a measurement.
{"formula": "NaSnMoF6", "space_group": "P-31c", "property": "effective masses", "method": {"name": "r²SCAN+U without spin–orbit coupling or phonons, as the bare bands' conductivity masses, averaged over each edge's carriers at 300 K", "program": "The DFT code and BoltzTraP2 26.3.1", "known_error": "We have no test on magnets, whose masses depend strongly on the functional and the U."}, "notes": ["A carrier's mass is the harmonic mean over directions.", "The distance to the next band is the least at one k-point, among the states within 0.1 eV of the edge.", "A density-of-states mass is that of one band with both spins which would hold as many carriers.", "Spin–orbit coupling on its heavy atoms can change the masses markedly.", "The moments are held in their order, which a real crystal may have lost at 300 K. Another order, even of nearly the same energy, can halve or double a heavy mass.", "These masses can depend strongly on the U, and with the same U two codes differed by a quarter in one of our tests. Real carriers in such a crystal may hop as small polarons, which are left out.", "Coordinates of k are in the reciprocal axes of the conventional cell.", "The remaining notes are on the crystal's structure and ground state.", "The gap in r²SCAN+U may be too narrow, but a U on Mo or W can also open a gap in a crystal that is really a metal.", "r²SCAN+U can choose the wrong magnetic order, or give one to a crystal that really has none."], "caution": "Some of these results are doubtful; see the notes after them.", "structure": {"cell": {"a": 5.719, "c": 9.827}, "sites": [["Na", "2c", "1/3", "2/3", 0.25], ["Sn", "2b", 0, 0, 0], ["Mo", "2d", "2/3", "1/3", 0.25], ["F", "12i", 0.027, 0.3637, 0.636]], "relaxed_in": "r²SCAN+U (U = 2.7 eV on Mo)", "starting_structure": "a calculated one from the Alexandria database"}, "values": {"electron_mass_mₑ": 0.93, "electron_masses_by_direction_mₑ": {"in the ab plane": 1.0, "along c": 0.76}, "electron_density_of_states_mass_mₑ": 1.2, "effective_density_of_conduction_states_at_300_K_per_cm3": 3.5e+19, "conduction_bottom_at": "Γ", "distance_to_the_next_conduction_band_of_its_spin_eV": 0.44, "distance_to_the_conduction_bottom_of_the_other_spin_eV": 0.09, "hole_mass_mₑ": 1.8, "hole_masses_by_direction_mₑ": {"in the ab plane": 2.0, "along c": 1.5}, "hole_density_of_states_mass_mₑ": 1.7, "effective_density_of_valence_states_at_300_K_per_cm3": 5.6e+19, "valence_top_at": "near k = (0.67, −0.33, 0.29)", "distance_to_the_next_valence_band_of_its_spin_eV": 0.31, "distance_to_the_valence_top_of_the_other_spin_eV": 0.82}, "ground_state": {"method": "r²SCAN+U", "program": "dft", "energy_above_hull_meV_per_atom": 53, "magnetic_order": "ferromagnetic", "kind_of_order_is_decided_in_this_method": false}, "notes_on_the_results": {"notes": ["HSE06 puts the conduction bottom at M, so the electrons' masses may differ from these.", "The remaining notes are on the crystal's structure and ground state.", "The magnetic order is undecided, since the lowest states are too close to rank with confidence.", "The gap depends on the order: in r²SCAN+U and on the same k-points, another state, with opposed spins and no net moment, has a gap that is 0.26 eV wider."]}, "run_times": {"this_property": ["r²SCAN+U single point with band energies, 6 runs (18 atoms, 196 k-points, spin-polarised): from 14 s (bands at 1 k-point) to 54 s (bands at 320 k-points) on 16 vCPUs (Intel Xeon), summing to 3.7 min.", "BoltzTraP2, band interpolation and Boltzmann transport (18 atoms, 5 bands, 405 irreducible k-points): 6 s on 4 vCPUs (AMD EPYC).", "Together these used 60 vCPU-minutes."]}}